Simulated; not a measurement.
{"formula": "SrCo2Sn8", "space_group": "Cccm", "property": "surface energy and work function", "of": {"face": "(0 0 1)", "termination": "half a plane of Sr2Sn2, with Sn at 1.47 Å beneath it as cut"}, "method": {"name": "r²SCAN on a slab", "program": "dft", "known_error": "In our r²SCAN tests, work functions were 0.2 eV too low on average and up to 0.7 (37 faces of 16 crystals), and five elements' mean surface energies within 21% of measurement; compounds' are untested."}, "notes": ["The slab has no spin, so any moment that Co would take up at the face is left out.", "The surface stress is rough: in our test on one face of a metal, it went from 0.8 to 1.9 N/m with the mesh and the thickness.", "The cut leaves half of one plane on each side, and a face that ends in a whole plane can have very different values.", "The cut breaks 15.6 Sr–Sn (3.46 to 3.94 Å), 10.4 Sn–Sn (2.91 to 3.15 Å) and 2.6 Co–Sn (2.57 Å) bonds per nm², for the two new faces together.", "The slab is bare and stoichiometric. A learned potential (PET-OMat) chose its cut and starting positions, from which r²SCAN relaxed it. A reconstruction may have been missed, and no other thickness was tried.", "The values leave out spin–orbit coupling.", "The remaining notes are on the crystal's structure and ground state.", "r²SCAN puts the magnetic metals Cr, Fe and Co too low in energy beside many of their compounds, so one that has been made can seem unstable, most of all where that element is among its competing phases. r²SCAN puts grey tin, the reference for Sn, about 0.1 eV per atom too far below white tin, the metal (against the real difference in Mehl et al., arXiv:2010.07168). So a metal's formation energy can be about 0.1 eV too high for each Sn atom, as our fit to measured intermetallics also finds, with a wide scatter. That changes its energy above the hull only where elemental Sn is a competing phase."], "caution": "Some of these results are doubtful; see the notes after them.", "values": {"surface_energy_J_per_m2": 0.64, "work_function_eV": 3.12, "tensile_surface_stress_averaged_over_directions_N_per_m": 0.7, "outer_atoms_move_out_from_slab_middle_A": {"Sr": -0.51, "Sn": -0.57}}, "structure": {"cell": {"a": 10.148, "b": 15.12, "c": 13.883}, "sites": [["Sr", "8l", 0.0514, 0.1639, 0], ["Co", "16m", 0.0768, 0.3549, 0.3293], ["Sn", "4a", 0, 0, 0.25], ["Sn", "4b", 0, 0.5, 0.25], ["Sn", "8h", 0, 0.208, 0.25], ["Sn", "8k", 0.25, 0.25, 0.3942], ["Sn", "8l", 0.0126, 0.5958, 0], ["Sn", "16m", 0.1893, 0.3495, 0.1617], ["Sn", "16m", 0.2302, 0.0429, 0.3874]], "relaxed_in": "r²SCAN", "starting_structure": "a calculated one from the Materials Cloud three-dimensional crystals database, as copied in the data set Massive Atomic Diversity", "slab": {"atoms": 44, "thickness_A": 13.9, "surface_cell": {"a": 9.11, "b": 9.11, "gamma": 112.3}}}, "ground_state": {"method": "r²SCAN", "program": "dft", "energy_above_hull_meV_per_atom": 51, "magnetic_order": "none"}, "notes_on_the_results": {"notes": ["Relaxing moves Sn atoms by up to 1.5 Å, so the values are of a face that has rearranged, and may no longer end as it was cut.", "Another cut of this face gives 0.69 J/m², as the mean of its two sides."]}, "run_times": {"this_property": ["The learned potential PET-OMat, first guess at the structure, which DFT may not use (44 atoms): 10 s on 4 vCPUs (AMD EPYC).", "The learned potential PET-OMat, screening and relaxations of candidate slabs, 4 runs: from 2.4 min (at most 112 atoms, 1 face) to 7.0 min (at most 141 atoms, 6 faces) on 16 vCPUs (AMD EPYC), summing to 19 min.", "r²SCAN relaxation in a fixed cell, 7 runs (cell with vacuum): from 2.1 min (44 atoms, 16 k-points, 6 steps) to 9.3 min (88 atoms, 12 k-points, 6 steps) on 16 vCPUs (Intel Xeon), summing to 36 min.", "r²SCAN single point, 10 runs: from 83 s (44 atoms, 180 k-points) to 11 min (88 atoms, 24 k-points, cell with vacuum) on 16 vCPUs (Intel Xeon), summing to 48 min.", "Together these used 27 vCPU-hours.", "These runs were for 7 cuts of its faces together."]}}